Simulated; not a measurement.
{"formula": "CaCuP", "space_group": "P6_3/mmc", "property": "point defect", "of": {"defect": "La on Ca's site"}, "method": {"name": "HSE06 supercell at one k-point, with the atoms held where r²SCAN left them after a search in PBEsol, and corrected for its size", "program": "VASP 6.6.1, with our DFT code for the band gap and the permittivities, our DFT code for the step to the valence-band top, and pydefect 0.10.1 for the correction", "known_error": "Twenty donors' levels were 0.13 eV from measured ones on average, but the eight deeper than 0.1 eV were 0.3 off and the worst 1.2; those tests had no host whose gap r²SCAN closes. Any check of this hybrid's levels against measurement, here or in the notes, used r²SCAN's step from the supercell's highest filled level to the valence-band top. None was repeated with the hybrid's own step, which is used here. That step is calculated in our DFT code, and is taken to be the same in VASP."}, "notes": ["Charges from +1 to −3 were calculated, in a supercell of 48 atoms whose images lie 10.5 Å apart. There, at one mean-value k-point, away from Γ, VASP relaxed 16 defect structures with PBEsol, and then, with r²SCAN, the best at each charge that the defect held. A relaxation stops, often at its first step in the second functional, once it is predicted to gain under 4 meV more in the first or 8 meV in the second, and that gain is counted. One that runs out of steps may have up to 50 meV left. The size correction (after Kumagai and Oba) uses a static permittivity of 16.1 to 19.3 by axis, from our DFT code's perturbation theory with r²SCAN. That functional gives this crystal next to no gap, so the permittivity is a rough one, from a coarse k-mesh that avoids the points of high symmetry, and with the response to a field in HSE06.", "Each charge's spin was chosen in PBEsol, at a k-point that splits degenerate levels, so a higher one may be the true one. Only the nearest neighbours are listed, so longer bonds may be left out."], "caution": "Some of these results are doubtful; see the notes after them.", "values": {"host_band_gap_eV": 0.41, "stable_charges": [1, 0], "further_charges_may_be_stable": true, "transition_levels": [{"charges": "+1/0", "above_valence_band_eV": null, "below_conduction_band_eV": null}]}, "structure": {"cell": {"a": 4.01, "c": 7.895}, "sites": [["Ca", "2a", 0, 0, 0], ["Cu", "2c", "1/3", "2/3", 0.25], ["P", "2d", "1/3", "2/3", 0.75]], "relaxed_in": "r²SCAN", "starting_structure": "a calculated one from the Materials Project"}, "ground_state": {"method": "r²SCAN", "program": "our DFT code", "energy_above_hull_meV_per_atom": 0, "magnetic_order": "none"}, "notes_on_the_results": {"notes": ["VASP then ran HSE06 on four of the defect's structures and on the perfect cell, with the atoms held. Those are the states that were stable in r²SCAN or might become so, and the hybrid hasn't tested any other charge. The valence-band top is the perfect cell's highest level, moved by HSE06's own step from its k-point to the true top, and the gap of 0.4 eV is HSE06's by our DFT code. The step from the perfect cell's highest filled level to the valence-band top is 0.69 eV, by two HSE06 runs in our DFT code on r²SCAN's structures: the perfect supercell at its one k-point, and the crystal's own cell on a k-mesh. Having only one k-point shifts that level, usually downwards through the exact exchange, and counting the step from it cancels that error.", "A carrier is widely spread in the hybrid. In so small a cell its exchange with itself and the size correction then make its level too deep, so that isn't settled.", "A charge of −1 isn't counted, since its last carriers are probably the band's own, which only so small a cell holds near the defect.", "As the Fermi level rises through the gap, the defect's charge seems to go from +1 to 0, then −1. (+1/0) isn't settled, and came out 0.12 eV above the valence-band top and 0.30 eV below the conduction-band bottom. (0/−1) isn't settled, and came out 0.29 eV above the valence-band top and 0.13 eV below the conduction-band bottom.", "Counting from the valence-band top, the study from r²SCAN's energies, in the same gap, has (+1/0) at 0.24 eV.", "At a charge of +1, it has 6 P at 3.04 Å, 6 Cu at 3.06 Å and 8 Ca at 3.96 to 4.04 Å, where Ca had 6 Cu at 3.04 Å, 6 P at 3.04 Å and 8 Ca at 3.95 to 4.01 Å. At a charge of 0, with one unpaired electron, it has 6 P at 3.05 Å, 6 Cu at 3.06 Å and 8 Ca at 3.97 to 4.03 Å, where Ca had 6 Cu at 3.04 Å, 6 P at 3.04 Å and 8 Ca at 3.95 to 4.01 Å. At a charge of −1, with two unpaired electrons, it has 6 Cu at 3.06 Å, 6 P at 3.06 Å and 8 Ca at 3.98 to 4.01 Å, where Ca had 6 Cu at 3.04 Å, 6 P at 3.04 Å and 8 Ca at 3.95 to 4.01 Å.", "At a charge of 0 and −1 a carrier has a wide orbital, which in so small a cell gains up to 0.15 eV too much by exchange with itself, so it may be bound that much less.", "Where La has a partly filled d or f shell, its levels are less sure, since its structures and spins are r²SCAN's, and a hybrid too can misplace such a shell. At a charge of −1 the extra electrons spread widely from each of the search's usual starting structures that settled in PBEsol, whose conduction band lies too low. So four distorted starting structures were relaxed again at a k-point where that band lies 0.12 eV higher. None gave a settled structure with those electrons localised in the gap. A DX centre isn't ruled out.", "The remaining notes are on the crystal's structure and ground state.", "The ground state's bands, in r²SCAN, touch or overlap only slightly, and that functional can close a real gap."]}, "run_times": {"this_property": ["Our DFT code, r²SCAN single point (6 atoms, 108 k-points): 5 s on 4 vCPUs (AMD EPYC).", "Our DFT code, HSE06 single point with band energies (6 atoms, 196 k-points, bands at 2 k-points): 32 s on 16 vCPUs (AMD EPYC).", "Our DFT code, r²SCAN single point with band energies (6 atoms, 196 k-points, bands at 4 k-points): 7 s on 4 vCPUs (AMD EPYC).", "Our DFT code, r²SCAN DFPT permittivity and Born charges with their ground state (6 atoms, 108 k-points): 2.4 min on 4 vCPUs (AMD EPYC).", "Our DFT code, HSE06 DFPT permittivity and Born charges with their ground state (6 atoms, 108 k-points): 12 min on 16 vCPUs (AMD EPYC).", "Our DFT code, r²SCAN DFPT Γ-point phonons with their ground state (6 atoms, 108 k-points): 7.9 min on 4 vCPUs (AMD EPYC).", "pydefect, finite-size charge corrections, 21 runs: 2 to 3 s each on 4 vCPUs, summing to 49 s.", "Our DFT code, HSE06 single point of the perfect supercell for the step to the valence-band top (48 atoms, 1 k-point): 58 s on 16 vCPUs (Intel Xeon).", "Our DFT code, HSE06 single point with band edges for the step to the valence-band top (6 atoms, 196 k-points): 51 s on 16 vCPUs (Intel Xeon).", "Its runs, timed or not, include those on the perfect crystal, and the semilocal search for the defect's structures."]}}